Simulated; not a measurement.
{"formula": "Pr3MnBi5", "space_group": "P6_3/mcm", "property": "electric field gradients and quadrupole couplings", "method": {"name": "r²SCAN+rVV10", "program": "our DFT code", "known_error": "In our tests on 74 crystals, none a known magnet or with a U, 83 quadrupole couplings lay typically 10% from the measured ones, but small ones can be far off, and in four salts with nearly degenerate d orbitals Fe's Mössbauer splittings were mostly 1.6 to 3 times too large."}, "notes": ["The gradients are for atoms at rest. Vzz is the tensor's principal value of largest size. A coupling is the size of eQVzz/h, for the isotope's tabulated quadrupole moment Q (Stone, IAEA, INDC(NDS)-0833, 2021, and for Bi arXiv:2503.19488). A site's number counts its element's sites in the structure's order. The gradients are calculated with harder PAW data than usual, which can change the gradients at elements other than Bi by about a tenth.", "Spin–orbit coupling is left out, which can move the gradients at and beside Bi. In our tests it moved some heavy elements' by next to nothing, and Bi's in Bi₂Se₃ by over half.", "The gradients are those of the magnetic state, whose order, uneven filling of the orbitals or slight distortion can give a site a gradient or an asymmetry that the structure's symmetry forbids. Where it makes a site's atoms differ, the largest is given. An NQR line leaves out the hyperfine field of that order, which would split it.", "In our tests on five metals of lanthanides with 4f in the core, each relaxed in both codes, our DFT code's and VASP's gradients at atoms other than the lanthanide and Pt differed by up to a quarter, and small ones and their asymmetries by more.", "Any hyperfine field from the 4f moments of Pr is left out.", "The remaining notes are on the crystal's structure and ground state.", "Pr is calculated as trivalent, with its 4f electrons held in the core, so their moment and levels are left out. Its PAW file is pslibrary's, regenerated with an added f projector that was set by agreement with VASP.", "The ground state's values with spin–orbit coupling are our DFT code's without it, plus the changes that VASP finds in r²SCAN, since our DFT code can't add it with our PAW files that hold 4f electrons in the core.", "r²SCAN+rVV10 can give a metal moments that are too large, or that the real one lacks, and can choose the wrong order."], "caution": "Some of these results are doubtful; see the notes after them.", "structure": {"cell": {"a": 9.68, "c": 6.462}, "sites": [["Pr", "6g", 0.3785, 0, 0.25], ["Mn", "2b", 0, 0, 0], ["Bi", "4d", "1/3", "2/3", 0], ["Bi", "6g", 0.7444, 0, 0.25]], "relaxed_in": "r²SCAN+rVV10", "starting_structure": "a measured one from the Crystallography Open Database"}, "values": {"sites": {"Pr": {"Vzz_1e21_V_per_m2": null}, "Mn": {"Vzz_1e21_V_per_m2": 0.38, "asymmetry": 0.0, "isotope": "55Mn", "quadrupole_coupling_size_MHz": 3.05, "highest_NQR_line_MHz": 0.916}, "Bi1": {"Vzz_1e21_V_per_m2": 66.4, "asymmetry": 0.0, "Vzz_axis": "along c (towards a neighbouring Bi)", "isotope": "209Bi", "quadrupole_coupling_size_MHz": 678, "highest_NQR_line_MHz": 113}, "Bi2": {"Vzz_1e21_V_per_m2": -33.5, "asymmetry": 0.45, "Vzz_axis": "at right angles to c (towards a neighbouring Pr)", "isotope": "209Bi", "quadrupole_coupling_size_MHz": 342, "highest_NQR_line_MHz": 56.0}}}, "ground_state": {"method": "r²SCAN+rVV10", "program": "our DFT code", "energy_above_hull_meV_per_atom": 69, "magnetic_order_without_4f_moments": "ferromagnetic"}, "notes_on_the_results": {"notes": ["In 10²¹ V/m², Vzz comes out as −1.68 (asymmetry 0.16) at Pr. That isn't given as a value, since the 4f electrons are frozen as a round shell, which leaves out their own gradient.", "By Löwdin's projections, Bi1's p orbital along the axis of Vzz holds 0.97 electrons, and the two across it 1.27 each on average; Bi2's p orbital along the axis of Vzz holds 1.26 electrons, and the two across it 1.23 each on average. These counts move charge from anions to cations, so they compare only between sites with like neighbours, and to about 0.03 electron. In our tests such counts followed large changes of a gradient, but not always those of about 10%.", "At Mn, a coarser mesh of k-points may change the gradient by up to a quarter, or by 0.04 × 10²¹ V/m² where it is small."]}, "run_times": {"this_property": ["Our DFT code, r²SCAN+rVV10 single point with electric field gradients, 2 runs (18 atoms, spin-polarised, 800 eV cutoff): 1.7 min (200 k-points) and 3.2 min (490 k-points) on 16 vCPUs (AMD EPYC).", "Our DFT code, r²SCAN+rVV10 single point (18 atoms, 384 k-points, spin-polarised): 80 s on 16 vCPUs (AMD EPYC).", "Together these used 99 vCPU-minutes."]}}